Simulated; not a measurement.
{"formula": "CaHfZrIr2", "space_group": "I-4m2", "property": "Mössbauer parameters", "of": {"nucleus": "193Ir"}, "method": {"name": "r²SCAN", "program": "dft", "known_error": "These runs use's own PAW data, which differ from the ground state's."}, "notes": ["Spin–orbit coupling is left out, which can move the gradients at and beside Hf and Ir. In our tests it moved some heavy elements' by next to nothing, and Bi's in Bi₂Se₃ by over half."], "structure": {"cell": {"a": 4.478, "c": 11.058}, "sites": [["Ca", "2a", 0, 0, 0], ["Hf", "2c", 0, 0.5, 0.25], ["Zr", "2d", 0, 0.5, 0.75], ["Ir", "4e", 0, 0, 0.3838]], "relaxed_in": "r²SCAN", "starting_structure": "a calculated one from the Alexandria database"}, "values": {"sites": {"Ir": {"isomer_shift_mm_per_s": 2.74, "quadrupole_splitting_mm_per_s": -4.04, "Vzz_1e21_V_per_m2": -26.2, "asymmetry": 0.11, "Vzz_axis": "along c (towards a neighbouring Ir)"}}}, "ground_state": {"method": "r²SCAN", "program": "dft", "energy_above_hull_meV_per_atom": 26, "magnetic_order": "none"}, "notes_on_the_results": {"notes": ["The parameters are for atoms at rest. Velocities are for the γ ray of 73 keV. The splitting has the sign of eQVzz, for the ground level's tabulated quadrupole moment Q of +751 mb (Stone, IAEA, INDC(NDS)-0833, 2021).", "By Löwdin's projections in the DFT code, Ir's d orbitals hold 8.04 electrons, and dxy + dx²−y² − (dxz + dyz)/2 − dz² is +0.07, with z along the axis of Vzz. These counts move charge from anions to cations, so they compare only between sites with like neighbours, and to about 0.03 electron. A positive imbalance makes Vzz more positive, but uneven p orbitals, which aren't counted, often outweigh it.", "The isomer shift is against Ir metal, from the density at the nucleus by a straight line that is fitted to the measured shifts of 7 sites. So few sites make the known error itself unsure, and five of them are complex ions, which we calculated in salts of our own choice."]}, "run_times": {"this_property": ["r²SCAN single point with electric field gradients (5 atoms, 3,888 k-points): 60 s on 4 vCPUs (Intel Xeon).", "r²SCAN single point with electric field gradients on a coarser k-mesh as a check (5 atoms, 1,600 k-points): 56 s on 4 vCPUs (Intel Xeon).", "r²SCAN single point (5 atoms, 864 k-points): 30 s on 4 vCPUs (AMD EPYC).", "Together these used 9.7 vCPU-minutes."]}}